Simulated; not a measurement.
{"formula": "BaSrTi2O6", "space_group": "P4/mmm", "property": "band gap", "method": {"name": "HSE06, without phonons or spin–orbit coupling, but for the values that name the coupling", "program": "dft", "known_error": "In our tests on 25 oxides of early transition metals to which it gave 2 to 4 eV, HSE06 missed the measured gap, mostly an edge of absorption, by 0.4 eV on average, and was usually too wide."}, "structure": {"cell": {"a": 3.951, "c": 7.899}, "sites": [["Ba", "1a", 0, 0, 0], ["Sr", "1b", 0, 0, 0.5], ["Ti", "2h", 0.5, 0.5, 0.2551], ["O", "1c", 0.5, 0.5, 0], ["O", "1d", 0.5, 0.5, 0.5], ["O", "4i", 0, 0.5, 0.2583]], "relaxed_in": "r²SCAN", "starting_structure": "a calculated one from the Alexandria database"}, "values": {"band_gap_eV": 3.27, "gap_type": "indirect", "valence_top_at": "M", "conduction_bottom_at": "Γ", "least_direct_gap_eV": 3.5, "least_direct_gap_at": "Γ", "band_gap_with_spin_orbit_eV": 3.26}, "measured": ["Measured on Ba0.5Sr0.5TiO3 (alloy, Pm-3m): optical gap 3.96 eV (film).", "Measured on Ba0.5Sr0.5TiO3 (alloy, Pm-3m): optical gap 3.2 eV (film, spin-coated at 8000 rpm on Si(100), annealed 850 C, reflectance Tauc plot).", "Measured on Ba0.5Sr0.5TiO3 (alloy, Pm-3m): optical gap 3.05 eV (film, spin-coated at 5500 rpm on Si(100), annealed 850 C, reflectance Tauc plot).", "Measured on BaSrTi2O6 (alloy, Pm-3m): smallest direct gap 3.96 eV (film, optical transmittance)."], "ground_state": {"method": "r²SCAN", "program": "dft", "energy_above_hull_meV_per_atom": 5, "band_gap_eV": 2.21, "magnetic_order": "none"}, "notes_on_the_results": {"notes": ["The gap with spin–orbit coupling is HSE06's, less the 0.01 eV that the coupling takes from the gap in r²SCAN on this structure."]}, "run_times": {"this_property": ["HSE06 single point (10 atoms, 64 k-points): 9 s on 16 vCPUs (AMD EPYC).", "r²SCAN+SOC single point with band energies (10 atoms, 64 k-points, with a search for the band edges over many further k-points): 9 s on 16 vCPUs (AMD EPYC).", "Together these used 4.8 vCPU-minutes.", "Of these, the runs added for a study of the band edges with spin–orbit coupling (methods run: r²SCAN+SOC) used 2.4 vCPU-minutes.", "A calculation may also rest on runs that weren't added for it."]}}